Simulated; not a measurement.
{"formula": "MgAl2O4", "space_group": "Fd-3m", "property": "a dopant's or impurity's charge states, levels and formation energy", "of": {"defect": "Sn on Al's site"}, "series": ["Guests on Al's site in MgAl2O4 (Fd-3m)", "Sn on Al's site in different crystals"], "results": {"r²SCAN": {"method": {"name": "r²SCAN supercell at one k-point, searched from several starting structures in PBEsol, corrected for its size, and set against HSE06's band edges, with the energies of the states that are stable or nearly so from a larger supercell of 182 atoms", "program": "VASP 6.6.1 for the supercells and the alignment of the band edges, and our DFT code for the host's permittivities, gap in HSE06 and competing phases, with our own scripts for the search, the relaxations and the size correction", "known_error": "As it's run here, 16 levels of single donors were 0.12 eV from measured ones on average, or 39% of their mean depth. It gave no value for 4 more, which may be the harder ones. The tests of the method as it's run here weren't blind: the calculation, and our rules for which values count, were refined after results on those cases had been seen, though nothing was fitted to them. With earlier builds and no larger supercell, a blind test missed our pass mark on 20 donors, whose depths were 0.15 eV from measured ones on average (75% of the mean depth). Formation energies were checked only for 8 interstitial 3d metals in Si, and were 0.43 eV (16%) from measured ones on average, and mostly too low.", "formation_energies": "They are VASP's, all lowered by 0.16 eV, which is our DFT code's difference from it on single points at a charge of +1, each with its own elements. That is because VASP's PAW files here are lighter."}, "values": {"host_band_gap_in_HSE06_eV": 7.18, "stable_charges": [1, -1], "transition_levels": [{"charges": "+1/-1", "above_valence_band_eV": 5.57, "below_conduction_band_eV": 1.61}], "formation_energy_with_fermi_level_at_valence_band_top_eV": {"+1": -2.79, "0": 3.01, "-1": 8.35, "-2": 15.68, "-3": 22.86}, "formation_energy_with_fermi_level_in_mid_gap_eV": 0.8, "growth_for_these_energies": {"favours_the_defect": "most", "chemical_potentials_from_elements_at_0_K_eV": {"Sn": 0.0, "Al": -4.19}, "in_equilibrium_with": ["elemental Sn", "solid SnO₂ from the Materials Project", "solid Mg₂SnO₄ from Alexandria"]}, "capture_of_a_carrier": {"charge_before": -1, "captures": "hole", "zero_phonon_line_eV": 5.34, "relaxation_energy_eV": 1.6, "mean_phonon_energy_meV": 60, "huang_rhys_factor": 26.6, "classical_barrier_to_nonradiative_capture_eV": 2.17, "emission_peak_if_radiative_eV": 3.73, "emission_width_at_300_K_eV": 0.81}}, "bader_charges": {"method": "Bader's partition of r²SCAN's density in our DFT code, on VASP's structures and spins, in units of e. They are usually much smaller than formal charges.", "by_the_cell's_charge": {"+1": {"guest": 2.55, "atom_that_it_replaces": 2.59, "nearest_neighbours": [{"element": "O", "count": 6, "mean_charge": -1.59, "in_the_perfect_crystal": -1.73}]}, "−1": {"guest": 1.36, "atom_that_it_replaces": 2.59, "nearest_neighbours": [{"element": "O", "count": 6, "mean_charge": -1.67, "in_the_perfect_crystal": -1.73}]}}}, "second_code": {"method": "Our DFT code repeated the stable states in r²SCAN as single points on VASP's structures and spins, with its own PAW files and its own energies of the elements. It then searched each for a lower electronic state, with the spin free and the atoms held. The structures, the band edges, any change in a larger supercell and any hydrogen-like estimate are taken from the first calculation, so those aren't checked.", "levels_above_valence_band": {"(+1/−1)": {"VASP_eV": 5.57, "dft_eV": 5.61, "difference_as_percent_of_the_gap": 0.5}}, "formation_energy_from_the_elements_in_mid_gap": {"VASP_eV": 5.15, "dft_eV": 4.99, "difference_as_percent": -3.1}, "search_by_charge": {"+1": "It found no state more than 0.05 eV lower.", "−1": "It found no state more than 0.05 eV lower."}}, "g0w0": {"method": "Our DFT code ran G₀W₀ from r²SCAN, without spin–orbit coupling, on the host's own cell, with a k-mesh of 3×3×3, and on the defect's closed shells, with the supercell's 84 sites and one k-point. A closed shell's quasiparticle gives the level with the atoms held, and our own code corrects that for the cell's size, taking its charge as a point. VASP's energy of the relaxation that follows is added where an electron leaves, and subtracted where one arrives. A level that takes several electrons at once is the mean of its steps. These levels weren't converged in the cell's size or checked against measurements, and a d or f level can depend strongly on the functional from which G₀W₀ starts.", "host's_gap_eV": 8.76, "levels": {"(+1/−1)": {"r²SCAN's_level_as_percent_of_HSE06's_gap": 78, "G₀W₀'s_level_above_its_valence_band_eV": 6.37, "as_percent_of_its_gap": 73, "steps": [{"from_charge": 1, "to_charge": 0, "G₀W₀'s_level_with_the_atoms_held_eV": 8.1, "r²SCAN's_relaxation_energy_eV": 1.31, "change_in_a_larger_supercell_eV": -0.05}, {"from_charge": -1, "to_charge": 0, "G₀W₀'s_level_with_the_atoms_held_eV": 4.45, "r²SCAN's_relaxation_energy_eV": 1.6, "change_in_a_larger_supercell_eV": -0.04}]}}}}, "HSE06": {"method": {"name": "HSE06 supercell at one k-point, with the atoms relaxed from where r²SCAN left them after a search in PBEsol, and corrected for its size, with r²SCAN's changes of energy in a larger supercell of 182 atoms", "program": "Our DFT code, after the semilocal runs in VASP 6.6.1, with our own scripts for the search, the relaxations and the size correction", "known_error": "As it's run here, 19 levels of single donors were 0.10 eV from measured ones on average, or 32% of their mean depth. It gave no value for 1 more, which may be the harder ones. The tests of the method as it's run here weren't blind: the calculation, and our rules for which values count, were refined after results on those cases had been seen, though nothing was fitted to them. With an earlier build of VASP, no larger supercell and the atoms held, a blind test missed our pass mark on 20 donors, whose depths were 0.13 eV from measured ones on average (59% of the mean depth)."}, "values": {"host_band_gap_eV": 7.18, "stable_charges": [1, -1, -3], "transition_levels": [{"charges": "+1/-1", "above_valence_band_eV": 5.55, "below_conduction_band_eV": 1.63}, {"charges": "-1/-3", "above_valence_band_eV": 7.15, "below_conduction_band_eV": 0.04}]}}, "DD-RSH-CAM": {"method": {"name": "DD-RSH-CAM supercell at one k-point, with the atoms relaxed from where r²SCAN left them after a search in PBEsol, and corrected for its size, with r²SCAN's changes of energy in a larger supercell of 182 atoms", "program": "Our DFT code, after the semilocal runs in VASP 6.6.1, with our own scripts for the search, the relaxations and the size correction", "known_error": "As it's run here, 20 levels of single donors were 0.15 eV from measured ones on average, or 50% of their mean depth, and mostly too deep. The tests of the method as it's run here weren't blind: the calculation, and our rules for which values count, were refined after results on those cases had been seen, though nothing was fitted to them. With an earlier build of VASP, no larger supercell and the atoms held, a blind test missed our pass mark on 17 donors, whose depths were 0.19 eV from measured ones on average (79% of the mean depth)."}, "values": {"host_band_gap_eV": 9.23, "stable_charges": [1, -1, -3], "transition_levels": [{"charges": "+1/-1", "above_valence_band_eV": 7.16, "below_conduction_band_eV": 2.07}, {"charges": "-1/-3", "above_valence_band_eV": 8.59, "below_conduction_band_eV": 0.65}]}}}, "agreement": "The functionals r²SCAN, HSE06 and DD-RSH-CAM agree that this defect can turn positive (a donor level) or negative (an acceptor level), but not on its charges: in r²SCAN it is stable at a charge of +1 and −1; in HSE06 and DD-RSH-CAM at +1, −1 and −3. A level counts here however deep it is, and needn't dope the crystal. Of the levels that can be compared, (−1/−3) differs most: HSE06 and DD-RSH-CAM put it 100% and 93% of the way up their gaps, and differ by 7% of the gap. These results aren't independent: the hybrids start from r²SCAN's structures and spins, or from each other's, and try no other charge, and r²SCAN takes HSE06's band edges.", "formation_energy_from_the_elements_in_mid_gap": {"about": "The guest comes from its element at 0 K, and any atom that it replaces returns to its own, so no compound limits their chemical potentials. The Fermi level is in the middle of HSE06's gap, and each method has its own lowest charge there. The elements have r²SCAN's structures and magnetic orders in each method, but for weak moments and moves worth under 0.05 eV, and any change that r²SCAN found in a larger supercell is added in each. Unless it's noted otherwise, the r²SCAN and rev-vdW-DF2 values are VASP's, shifted by our DFT code's difference from it on single points in r²SCAN. The HSE06 value comes from the same code and supercells as its levels, with no dispersion forces. The rev-vdW-DF2 value comes from single points in VASP on r²SCAN's structures and spins, at each charge within 0.5 eV of the lowest in r²SCAN. HSE06's and rev-vdW-DF2's formation energies haven't been checked against measurements.", "r²SCAN": {"program": "VASP, shifted towards our DFT code", "charge": 1, "energy_eV": 4.99}, "HSE06": {"program": "our DFT code", "charge": 1, "energy_eV": 5.06, "by_charge_with_fermi_level_at_valence_band_top_eV": {"+1": 1.47, "−1": 12.57, "−3": 26.86}}, "rev-vdW-DF2": {"program": "VASP, shifted towards our DFT code", "charge": 1, "energy_eV": 5.07}, "agreement": {"on_the_sign": "they agree", "spread_eV": 0.08, "spread_as_percent_of_the_mean_size": 2}}, "explaining_quantities": {"about": "These are for the first supercell, and the charges that came out stable, except those whose energy is only an estimate. Each functional relaxes from the last one's structure, and stops once it's predicted to gain under 8 meV more (16 in r²SCAN, after its first step), so distances may be a few hundredths of an Å off its own minimum, or still the last one's. One k-point can split bonds that should be equal, by as much as 6% for a soft centre in a narrow gap, and so a splitting of that size doesn't show a real distortion. A guest's move off its site may be false too. Orbitals are Kohn–Sham ones at the supercell's one k-point, which misses the band edges, and count from that functional's own valence-band top with no correction for the cell's charge, so they aren't transition levels. The nearest atoms needn't all be bonded.", "host_band_edges_on_r²SCAN's_structure_with_the_mean_potentials_aligned": {"r²SCAN": {"valence_band_top_eV": 0.0, "conduction_band_bottom_eV": 6.2}, "HSE06": {"valence_band_top_eV": -0.86, "conduction_band_bottom_eV": 6.32}}, "host_static_permittivity_in_r²SCAN_principal_values": [8.0, 8.0, 8.0], "r²SCAN": {"moments_and_shares": "within VASP's atomic spheres", "nearest_atoms_of_the_replaced_atom_Å": {"O": [1.92, 1.92, 1.92, 1.92, 1.92, 1.92]}, "by_charge": {"+1": {"no_atom_moved_in_this_functional": true, "nearest_atoms_Å": {"O": [2.04, 2.04, 2.04, 2.04, 2.04, 2.04]}, "guest_off_its_site_Å": 0.0, "largest_move_of_a_host_atom_Å": 0.13, "the_cell's_moment_μB": 0, "highest_filled_orbital": {"eV": -0.11, "percent_on_the_guest": 0}, "lowest_empty_orbital": {"eV": 5.87, "percent_on_the_guest": 36}}, "-1": {"nearest_atoms_Å": {"O": [2.24, 2.25, 2.26, 2.27, 2.29, 2.47]}, "guest_off_its_site_Å": 0.28, "largest_move_of_a_host_atom_Å": 0.75, "the_cell's_moment_μB": 0, "highest_filled_orbital": {"eV": 3.5, "percent_on_the_guest": 39}, "lowest_empty_orbital": {"eV": 6.77, "percent_on_the_guest": 32}}}}, "HSE06": {"moments_and_shares": "Hirshfeld's and Voronoi's, in our DFT code", "nearest_atoms_of_the_replaced_atom_Å": {"O": [1.92, 1.92, 1.92, 1.92, 1.92, 1.92]}, "by_charge": {"+1": {"nearest_atoms_Å": {"O": [2.03, 2.03, 2.03, 2.03, 2.03, 2.03]}, "guest_off_its_site_Å": 0.0, "largest_move_of_a_host_atom_Å": 0.12, "the_cell's_moment_μB": 0, "highest_filled_orbital": {"eV": -0.12, "percent_on_the_guest": 0}, "lowest_empty_orbital": {"eV": 7.13, "percent_on_the_guest": 20}}, "-1": {"nearest_atoms_Å": {"O": [2.21, 2.23, 2.24, 2.26, 2.28, 2.48]}, "guest_off_its_site_Å": 0.26, "largest_move_of_a_host_atom_Å": 0.76, "the_cell's_moment_μB": 0, "highest_filled_orbital": {"eV": 3.91, "percent_on_the_guest": 33}, "lowest_empty_orbital": {"eV": 7.84, "percent_on_the_guest": 16}}, "-3": {"nearest_atoms_Å": {"O": [2.32, 2.32, 2.32, 2.33, 2.84, 2.85]}, "guest_off_its_site_Å": 0.03, "largest_move_of_a_host_atom_Å": 0.98, "the_cell's_moment_μB": 0, "highest_filled_orbital": {"eV": 5.29, "percent_on_the_guest": 35}, "lowest_empty_orbital": {"eV": 7.42, "percent_on_the_guest": 25}}}}, "DD-RSH-CAM": {"moments_and_shares": "Hirshfeld's and Voronoi's, in our DFT code", "nearest_atoms_of_the_replaced_atom_Å": {"O": [1.91, 1.91, 1.91, 1.91, 1.91, 1.91]}, "by_charge": {"+1": {"nearest_atoms_Å": {"O": [2.02, 2.02, 2.02, 2.02, 2.02, 2.02]}, "guest_off_its_site_Å": 0.0, "largest_move_of_a_host_atom_Å": 0.11, "the_cell's_moment_μB": 0, "highest_filled_orbital": {"eV": -0.13, "percent_on_the_guest": 0}, "lowest_empty_orbital": {"eV": 9.46, "percent_on_the_guest": 14}}, "-1": {"nearest_atoms_Å": {"O": [2.17, 2.22, 2.22, 2.25, 2.27, 2.51]}, "guest_off_its_site_Å": 0.24, "largest_move_of_a_host_atom_Å": 0.77, "the_cell's_moment_μB": 0, "highest_filled_orbital": {"eV": 4.57, "percent_on_the_guest": 36}, "lowest_empty_orbital": {"eV": 10.01, "percent_on_the_guest": 12}}, "-3": {"nearest_atoms_Å": {"O": [2.31, 2.31, 2.32, 2.32, 2.84, 2.86]}, "guest_off_its_site_Å": 0.03, "largest_move_of_a_host_atom_Å": 0.99, "the_cell's_moment_μB": 0, "highest_filled_orbital": {"eV": 6.0, "percent_on_the_guest": 37}, "lowest_empty_orbital": {"eV": 9.53, "percent_on_the_guest": 25}}}}}, "structure": {"host": {"relaxed_in": "r²SCAN", "relaxed_by": "our DFT code", "origin_choice": 2, "cell": {"a": 8.085}, "sites": [["Mg", "8a", 0.125, 0.125, 0.125], ["Al", "16d", 0.5, 0.5, 0.5], ["O", "32e", 0.2636, 0.2636, 0.2636]], "starting_structure": "a measured one from the Crystallography Open Database"}, "defect_in_r²SCAN": {"supercell_vectors_Å": [[-8.085, -4.042, 4.042], [-4.042, 4.042, 8.085], [-4.042, 8.085, -4.042]], "the_16_nearest_atoms_from_the_guest_by_charge_Å": {"+1": [["O", 2.03, 0.14, 0.14], ["O", -2.03, -0.14, -0.14], ["O", -0.14, -0.14, -2.03], ["O", 0.14, 0.14, 2.03], ["O", 0.14, 2.03, 0.15], ["O", -0.14, -2.03, -0.15], ["Al", -2.08, -0.02, -2.08], ["Al", 2.08, 0.03, 2.08], ["Al", 0.03, 2.08, 2.09], ["Al", -0.03, -2.08, -2.09], ["Al", -2.09, -2.08, -0.03], ["Al", 2.09, 2.08, 0.03], ["O", -1.93, -1.93, -1.93], ["O", 1.93, 1.93, 1.93], ["Mg", 1.03, -3.07, 1.03], ["Mg", -1.03, 3.07, -1.03]], "-1": [["O", 0.08, 2.24, 0.09], ["O", -2.23, -0.02, -0.3], ["O", -0.33, -0.02, -2.24], ["O", 0.14, 0.5, 2.21], ["O", 2.22, 0.51, 0.17], ["O", -0.47, -2.38, -0.44], ["Al", 2.01, 0.33, 2.03], ["Al", -0.21, -1.93, -2.23], ["Al", -2.25, -1.93, -0.18], ["Al", 1.99, 2.31, -0.04], ["Al", -0.06, 2.31, 2.01], ["Mg", 0.86, -2.82, 0.89], ["Al", -2.19, 0.16, -2.17], ["Mg", 2.89, -0.8, -1.09], ["Mg", -1.12, -0.8, 2.91], ["O", 2.0, -1.67, 2.03]]}}}, "notes": {"on all the methods": ["Charges from +1 to −3 were calculated, in a supercell of 84 atoms whose images lie 9.9 Å apart. There, at one mean-value k-point, away from Γ, VASP relaxed 54 defect structures with PBEsol, and then, with r²SCAN, the best at each charge that the defect held. A relaxation stops, often at its first step in the second functional, once it is predicted to gain under 4 meV more in the first or 8 meV in the second (16 after its first step), and that gain is counted. One that runs out of steps may have up to 50 meV left. The size correction (after Kumagai and Oba) uses a static permittivity of 8.0. Of the structures in PBEsol, 28 began from random distortions, at charges of +1, 0, −1, −2 and −3. Where PBEsol left other forms near the best there, the lowest few were relaxed in r²SCAN too. Last, seven in PBEsol began from the best structure of a nearby charge. That stage found no clearly lower state that is counted.", "Only the nearest neighbours are listed, so longer bonds may be left out.", "Every value leaves out spin–orbit coupling, which in r²SCAN hardly changes the host's gap.", "The host was relaxed with its symmetry kept. On a coarser k-mesh that both codes took, VASP's gap with the supercell's PAW files differs from our DFT code's in HSE06 by −0.018 eV (−0.3%), and in DD-RSH-CAM by −0.079 eV (−0.9%). The conduction-band bottom is set by our DFT code's gap, so depths below it from VASP's cells would change by as much against VASP's own.", "DD-RSH-CAM's share of exact exchange comes from the electronic permittivity in r²SCAN, and wasn't made self-consistent. Fitted to the screening in the random-phase approximation on r²SCAN's bands, its inverse range is 1.50 Å⁻¹.", "The search can still miss a lower structure. In 91 settled defects of a random sample, twelve further random starting structures at each charge that they held lowered the least energy at some Fermi level by over 0.1 eV in 11, in r²SCAN's first supercell. The median of those falls was 0.4 eV (17% of the gap), and the largest 1.9 eV. Counting unstable charges too, 27 of 424 states fell by over 0.1 eV. This record's values include no such further random structures.", "To scale any error here, 0.1 eV is 1.4% of this crystal's gap in HSE06. The tests and other runs of ours that the methods' notes cite mostly used earlier builds of the programs."], "on r²SCAN": ["Aligned by the mean electrostatic potential, HSE06's valence-band top lies 0.86 eV below r²SCAN's, and its conduction-band bottom 0.11 eV above r²SCAN's, whose gap is 6.20 eV with the supercell's settings. Unless it is said below, a deep level stays put while those edges move, so its depth changes by that edge's shift.", "With r²SCAN, VASP also relaxed the states that are stable or nearly so in a larger supercell, of 182 atoms whose images lie 12.8 Å apart, and corrected them likewise. That changed their energies by −0.08 eV at +1, −0.13 eV at 0, −0.17 eV at −1, −0.24 eV at −2 and −0.39 eV at −3. The results include those changes, while the structures and the relaxation that follows a capture are the first cell's. Any other charge takes the change of the nearest one that was repeated. Counting from the valence-band top, the first cell alone gave (+1/−1) at 5.62 eV.", "The level (+1/−1) takes more than one electron at once (negative U), and there the charge 0 lies 0.23 eV higher.", "At a charge of +1, it has 6 O at 2.04 Å, where Al had 6 O at 1.92 Å. At a charge of −1, it has 6 O at 2.24 to 2.47 Å, where Al had 6 O at 1.92 Å, and lies 0.3 Å off the site, and one O atom has moved 0.7 Å away from the defect's site.", "At a charge of −3 it or the atoms near it can rearrange, but the best such structure that was found misses being stable by 0.15 eV where it comes nearest: it has 5 O at 2.33 to 2.84 Å, where Al had 6 O at 1.92 Å (of which 1 O is now 2.85 Å away), and 2 O atoms have moved 1.0 Å away from the defect's site.", "At a charge of −1 the defect can capture a hole from the valence-band top, which frees 5.34 eV. The atoms then move, by 4.2 amu^½ Å in mass-weighted distance, and give 1.60 eV to phonons, so the emission peaks at 3.73 eV. Of that relaxation, 0.45 eV is the correction for the cell's size, mostly for the ions' polarisation beyond it. The motion and its forces are only those within the cell. By the forces that set off that motion, the phonons' mean energy is 60 meV, and so the Huang–Rhys factor is 27. That makes the band 0.73 eV wide at half its height in the cold, and 0.81 eV at 300 K. The two states' parabolas cross 2.2 eV up, which is the classical barrier to capture without light. Any error in HSE06's gap passes into these energies. This capture is at the level (0/−1), 5.34 eV above the valence-band top and 1.85 eV below the conduction-band bottom. That isn't among the levels above, since the state at a charge of 0 misses being stable by 0.23 eV where it comes nearest. In that state, with one unpaired electron and 38% of the atoms' spin on one Sn, it has 6 O at 2.17 Å, where Al had 6 O at 1.92 Å. Stiff modes rule the phonons' mean energy, so the Huang–Rhys factor is a lower bound. The hole is taken from its band's edge, though by this method it first traps itself in this crystal, by 0.67 eV, which would lower the zero-phonon line by as much. In our tests of an earlier version of this method in GaN, emission peaks were 0.15 to 0.9 eV too low, or 4 to 26% of its gap.", "O₂ is taken as no richer than at 1000 K and 1 bar, and all else is at 0 K. With the Fermi level less than 2.79 eV above the valence-band top its energy is below zero, so it would form until it had pushed the Fermi level back.", "The size correction reaches 1.6 eV in the first supercell, so the energy at a charge of −3 is less sure. HSE06 often makes so wide a gap too narrow, by a few tenths of an eV or, in the widest, by over 2 eV, so levels may lie further from one edge or both than is given, and one just inside the true gap may be missed. The edges' error also passes into the formation energies of charged states, and of those with a shallow or localised carrier.", "The chemical potentials rest on energies at 0 K in r²SCAN, by our DFT code, of the elements, the host and any competing phases, each relaxed within its symmetry and searched for lower magnetic states in small cells. Those phases were picked from lists of known and predicted crystals by earlier calculations and learned potentials' estimates, so one may have been missed. Unmeasured cells that seem to be only the host with a little of the guest weren't counted.", "The potentials depend on a compound of which our lists have no measured structure. If it isn't really so stable, the defect would usually cost less."], "on HSE06": ["Our DFT code then relaxed the perfect cell and five of the defect's structures in HSE06, on the same lattice. The perfect cell's atoms hardly moved. The valence-band top and the gap of 7.18 eV are HSE06's by our DFT code for the crystal's own cell, whose atoms were relaxed likewise, but on a k-mesh and with its symmetry kept. That hardly changed the gap.", "At each structure's end our DFT code searched for a lower electronic state, with the net spin free. The atoms were held in that search, so it can miss a state that is lower only once they have moved. For the states that count it found none more than 0.03 eV lower.", "With r²SCAN, VASP also relaxed the states that are stable or nearly so in a larger supercell, of 182 atoms whose images lie 12.8 Å apart, and corrected them likewise. That changed their energies by −0.08 eV at +1, −0.13 eV at 0, −0.17 eV at −1, −0.24 eV at −2 and −0.39 eV at −3. HSE06 wasn't run in that cell, and its energies at those charges are given the same changes. Any other charge takes the change of the nearest one that was repeated.", "As the Fermi level rises through the gap, the defect's charge goes from +1 to −1, then −3. (+1/−1) lies 5.55 eV above the valence-band top and 1.63 eV below the conduction-band bottom. It takes more than one electron at once (negative U), and there the charge 0 lies 0.30 eV higher. (−1/−3) lies 7.15 eV above the valence-band top and 0.04 eV below the conduction-band bottom. It takes more than one electron at once (negative U), and there the charge −2 lies 0.12 eV higher.", "Counting from the valence-band top, the study from r²SCAN's energies, in the same gap, has (+1/−1) at 5.57 eV.", "At a charge of +1, it has 6 O at 2.03 Å, where Al had 6 O at 1.92 Å. At a charge of −1, it has 6 O at 2.21 to 2.48 Å, where Al had 6 O at 1.92 Å, and lies 0.3 Å off the site, and one O atom has moved 0.8 Å away from the defect's site. At a charge of −3, it has 4 O at 2.32 Å, where Al had 6 O at 1.92 Å (of which 2 O are now 2.84 Å away), and 2 O atoms have moved 1.0 Å away from the defect's site.", "The defect's own relaxation in HSE06 gained 0.01 eV at +1, 0.00 eV at 0, 0.02 eV at −1, 0.01 eV at −2 and 0.01 eV at −3.", "The following capture's numbers are only for information, and aren't settled, since one of its two states isn't counted as stable. At a charge of −1 the defect can capture a hole from the valence-band top, which frees 5.26 eV. The atoms then move, by 4.1 amu^½ Å in mass-weighted distance, and give 1.63 eV to phonons, so the emission peaks at 3.63 eV. Of that relaxation, 0.45 eV is the correction for the cell's size, mostly for the ions' polarisation beyond it. The motion and its forces are only those within the cell. By the forces that set off that motion, the phonons' mean energy is 61 meV, and so the Huang–Rhys factor is 26. That makes the band 0.74 eV wide at half its height in the cold, and 0.82 eV at 300 K. The two states' parabolas cross 2.0 eV up, which is the classical barrier to capture without light. Any error in HSE06's gap passes into these energies. This capture is at the level (0/−1), 5.26 eV above the valence-band top and 1.93 eV below the conduction-band bottom. That isn't among the levels above, since the state at a charge of 0 misses being stable by 0.30 eV where it comes nearest. In that state, with one unpaired electron and 33% of the atoms' spin on one Sn, it has 6 O at 2.16 Å, where Al had 6 O at 1.92 Å.", "That near the conduction-band bottom, and at so high a charge, (−1/−3) may not lie in the gap at all, given the error of the correction for the cell's size.", "HSE06 often makes so wide a gap too narrow, by a few tenths of an eV or, in the widest, by over 2 eV, so levels may lie further from one edge or both than is given, and one just inside the true gap may be missed."], "on DD-RSH-CAM": ["Our DFT code then relaxed the perfect cell and five of the defect's structures in DD-RSH-CAM, on the same lattice. The perfect cell's atoms moved by up to 0.01 Å, which gained 0.05 eV, and the defect's structures were given the same moves beforehand. The valence-band top and the gap of 9.24 eV are DD-RSH-CAM's by our DFT code for the crystal's own cell, whose atoms were relaxed likewise, but on a k-mesh and with its symmetry kept. That narrowed the gap by 0.02 eV. DD-RSH-CAM's share of exact exchange falls from 100% at short range to 34% at long range, which is the inverse of the crystal's electronic permittivity, and is half way between at 0.3 Å.", "At each structure's end our DFT code searched for a lower electronic state, with the net spin free. The atoms were held in that search, so it can miss a state that is lower only once they have moved. For the states that count it found none more than 0.03 eV lower.", "With r²SCAN, VASP also relaxed the states that are stable or nearly so in a larger supercell, of 182 atoms whose images lie 12.8 Å apart, and corrected them likewise. That changed their energies by −0.08 eV at +1, −0.13 eV at 0, −0.17 eV at −1, −0.24 eV at −2 and −0.39 eV at −3. DD-RSH-CAM wasn't run in that cell, and its energies at those charges are given the same changes. Any other charge takes the change of the nearest one that was repeated.", "As the Fermi level rises through the gap, the defect's charge goes from +1 to −1, then −3. (+1/−1) lies 7.16 eV above the valence-band top and 2.07 eV below the conduction-band bottom. It takes more than one electron at once (negative U), and there the charge 0 lies 0.39 eV higher. (−1/−3) lies 8.59 eV above the valence-band top and 0.65 eV below the conduction-band bottom. It takes more than one electron at once (negative U), and there the charge −2 lies 0.14 eV higher.", "Counting from the valence-band top, the study from r²SCAN's energies, in HSE06's gap of 7.2 eV, has (+1/−1) at 5.57 eV. That puts (+1/−1) 1.61 eV below HSE06's conduction-band bottom.", "At a charge of +1, it has 6 O at 2.02 Å, where Al had 6 O at 1.91 Å. At a charge of −1, it has 6 O at 2.17 to 2.51 Å, where Al had 6 O at 1.91 Å, and one O atom has moved 0.8 Å away from the defect's site. At a charge of −3, it has 4 O at 2.31 Å, where Al had 6 O at 1.91 Å (of which 2 O are now 2.85 Å away), and 2 O atoms have moved 1.0 Å away from the defect's site.", "The defect's own relaxation in DD-RSH-CAM gained 0.03 eV at +1, 0.01 eV at 0, 0.05 eV at −1, 0.03 eV at −2 and 0.03 eV at −3.", "The following capture's numbers are only for information, and aren't settled, since one of its two states isn't counted as stable. At a charge of −1 the defect can capture a hole from the valence-band top, which frees 6.78 eV. The atoms then move, by 4.0 amu^½ Å in mass-weighted distance, and give 1.70 eV to phonons, so the emission peaks at 5.08 eV. Of that relaxation, 0.46 eV is the correction for the cell's size, mostly for the ions' polarisation beyond it. The motion and its forces are only those within the cell. By the forces that set off that motion, the phonons' mean energy is 65 meV, and so the Huang–Rhys factor is 26. That makes the band 0.78 eV wide at half its height in the cold, and 0.85 eV at 300 K. The two states' parabolas cross 3.8 eV up, which is the classical barrier to capture without light. Any error in DD-RSH-CAM's gap passes into these energies. This capture is at the level (0/−1), 6.78 eV above the valence-band top and 2.46 eV below the conduction-band bottom. That isn't among the levels above, since the state at a charge of 0 misses being stable by 0.39 eV where it comes nearest. In that state, with one unpaired electron and 33% of the atoms' spin on one Sn, it has 6 O at 2.14 Å, where Al had 6 O at 1.91 Å.", "In our tests on oxides of Zn, Cd or main-group metals, DD-RSH-CAM's gap was usually wider than the measured one, in nine of them by 0.7 eV on average. So this gap may be too wide, and levels may lie nearer one edge or both than is given."]}, "run_times": ["HSE06 single point, with a search for lower states, in our DFT code, 2 runs (84 atoms): 163 to 233 s each on 8 vCPUs (AMD EPYC).", "HSE06 relaxation, with a search for lower states, in our DFT code, 6 runs (84 atoms): 75 to 594 s each on 8 vCPUs (AMD EPYC, Intel Xeon).", "HSE06 band edges of the host in our DFT code (14 atoms): 12 s on 16 vCPUs (AMD EPYC).", "HSE06 relaxation of the host's own cell in our DFT code (14 atoms): 20 s on 8 vCPUs (AMD EPYC).", "HSE06 band edges of the host in our DFT code (14 atoms): 80 s on 8 vCPUs (Intel Xeon).", "DD-RSH-CAM single point, with a search for lower states, in our DFT code, 2 runs (84 atoms): 335 to 421 s each on 8 vCPUs (AMD EPYC).", "DD-RSH-CAM relaxation, with a search for lower states, in our DFT code, 6 runs (84 atoms): 305 to 1,594 s each on 8 vCPUs (AMD EPYC, Intel Xeon).", "DD-RSH-CAM band edges of the host in our DFT code (14 atoms): 18 s on 16 vCPUs (AMD EPYC).", "DD-RSH-CAM relaxation of the host's own cell in our DFT code (14 atoms): 108 s on 8 vCPUs (Intel Xeon).", "DD-RSH-CAM band edges of the host in our DFT code (14 atoms): 52 s on 8 vCPUs (AMD EPYC).", "HSE06 single point of a reference in our DFT code, 2 runs (1 to 2 atoms): 11 to 22 s each on 8 vCPUs (AMD EPYC).", "r²SCAN single point, with a search for lower states, in our DFT code, 3 runs (84 atoms): 31 to 34 s each on 8 vCPUs (AMD EPYC).", "r²SCAN single point of a reference in our DFT code, 2 runs (1 to 2 atoms): 3 s each on 8 vCPUs (AMD EPYC).", "G₀W₀ of the host in our DFT code (14 atoms): 7 s on 16 vCPUs (AMD EPYC).", "G₀W₀ of a doped supercell in our DFT code, 2 runs (84 atoms): 137 to 139 s each on 16 vCPUs (AMD EPYC, Intel Xeon)."]}